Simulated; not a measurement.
{"formula": "Ag2Pt3Se8", "space_group": "C2/m", "property": "Bader charges", "method": {"name": "r²SCAN, with Bader's analysis of the density", "program": "our DFT code", "known_error": "In our tests on over 100 crystals, our DFT code's and VASP's mean charges of an element differed by 0.01 e in the median, and by about 0.3 e at most, in perchlorates, where our DFT code's match a calculation with all the electrons."}, "notes": ["Sites are numbered by element in the order of the structure's list, and are given only where an element's atoms differ by 0.05 e or more.", "A Bader charge is not an oxidation state: in a salt it's usually smaller, and in an alloy it also counts how the atoms share the space.", "Our own script averages the atoms' charges, and gives any maximum of the density on a bond between two like atoms of a non-metal or metalloid to those atoms.", "Electrons between the atoms, as in an electride, count as an atom's unless the density has a maximum there.", "The values leave out spin–orbit coupling."], "structure": {"cell": {"a": 12.503, "b": 7.436, "c": 6.559, "beta": 102.31}, "sites": [["Ag", "4i", 0.2916, 0, 0.9076], ["Pt", "2a", 0, 0, 0], ["Pt", "4h", 0, 0.2474, 0.5], ["Se", "4i", 0.1068, 0, 0.3723], ["Se", "4i", 0.3834, 0, 0.577], ["Se", "8j", 0.1166, 0.2255, 0.8611]], "relaxed_in": "r²SCAN", "starting_structure": "a calculated one from the Alexandria database"}, "values": {"mean_charges_e": {"Ag": 0.38, "Pt": 0.18, "Se": -0.16}, "charges_of_unlike_sites_e": {"Se1": -0.07, "Se2": -0.23, "Se3": -0.17}, "mean_basin_volumes_Å3": {"Ag": 21.0, "Pt": 17.9, "Se": 25.3}}, "ground_state": {"method": "r²SCAN", "program": "our DFT code", "energy_above_hull_meV_per_atom": 87, "magnetic_order": "none"}, "run_times": {"this_property": ["Our DFT code, r²SCAN single point with Bader charges (13 atoms, 336 k-points): 43 s on 16 vCPUs (Intel Xeon)."]}}